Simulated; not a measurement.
{"formula": "Li4GaRhO6", "space_group": "C2", "property": "electric field gradients and quadrupole couplings", "method": {"name": "r²SCAN", "program": "dft", "known_error": "In our tests on 74 crystals, none a known magnet or with a U, 83 quadrupole couplings lay typically 10% from the measured ones, but small ones can be far off, and in four salts with nearly degenerate d orbitals Fe's Mössbauer splittings were mostly 1.6 to 3 times too large."}, "notes": ["The gradients are for atoms at rest. Vzz is the tensor's principal value of largest size. A coupling is the size of eQVzz/h, for the isotope's tabulated quadrupole moment Q (Stone, IAEA, INDC(NDS)-0833, 2021). A site's number counts its element's sites in the structure's order.", "The gradients are those of the magnetic state, whose order, uneven filling of the orbitals or slight distortion can give a site a gradient or an asymmetry that the structure's symmetry forbids. Where it makes a site's atoms differ, the largest is given. An NQR line leaves out the hyperfine field of that order, which would split it.", "The remaining notes are on the crystal's structure and ground state.", "Without a U, r²SCAN can turn an insulating oxide or halide with moments into a metal.", "r²SCAN can give a metal moments that are too large, or that the real one lacks, and can choose the wrong order."], "caution": "Some of these results are doubtful; see the notes after them.", "values": {"sites": {"Li1": {"Vzz_1e21_V_per_m2": 0.03}, "Li2": {"Vzz_1e21_V_per_m2": 0.09, "asymmetry": 0.42, "isotope": "7Li", "quadrupole_coupling_size_MHz": 0.089, "highest_NQR_line_MHz": 0.046}, "Li3": {"Vzz_1e21_V_per_m2": -0.11, "asymmetry": 0.17, "isotope": "7Li", "quadrupole_coupling_size_MHz": 0.11, "highest_NQR_line_MHz": 0.055}, "Li4": {"Vzz_1e21_V_per_m2": -0.02}, "Ga": {"Vzz_1e21_V_per_m2": 0.82, "asymmetry": 0.44, "Vzz_axis": "along c", "isotope": "69Ga", "quadrupole_coupling_size_MHz": 3.39, "highest_NQR_line_MHz": 1.75}, "Rh": {"Vzz_1e21_V_per_m2": -5.06, "asymmetry": 0.33}, "O1": {"Vzz_1e21_V_per_m2": 6.58, "asymmetry": 0.78, "isotope": "17O", "quadrupole_coupling_size_MHz": 4.07, "highest_NQR_line_MHz": 1.12}, "O2": {"Vzz_1e21_V_per_m2": 6.68, "asymmetry": 0.66, "isotope": "17O", "quadrupole_coupling_size_MHz": 4.13, "highest_NQR_line_MHz": 1.16}, "O3": {"Vzz_1e21_V_per_m2": 6.72, "asymmetry": 0.51, "isotope": "17O", "quadrupole_coupling_size_MHz": 4.16, "highest_NQR_line_MHz": 1.19}}}, "structure": {"cell": {"a": 5.064, "b": 8.75, "c": 5.052, "beta": 109.75}, "sites": [["Li", "2a", 0, 0, 0], ["Li", "2a", 0, 0.3202, 0], ["Li", "2a", 0, 0.6677, 0], ["Li", "2b", 0, 0.1621, 0.5], ["Ga", "2b", 0, 0.495, 0.5], ["Rh", "2b", 0, 0.8292, 0.5], ["O", "4c", 0.2254, 0.6628, 0.7327], ["O", "4c", 0.245, 0.8367, 0.2702], ["O", "4c", 0.2494, 0.4841, 0.2692]], "relaxed_in": "r²SCAN", "starting_structure": "a calculated one from the Open Quantum Materials Database"}, "ground_state": {"method": "r²SCAN", "program": "dft", "energy_above_hull_meV_per_atom": 23, "magnetic_order": "ferromagnetic", "kind_of_order_is_decided_in_this_method": false}, "notes_on_the_results": {"notes": ["By Löwdin's projections, Ga's p orbital along the axis of Vzz holds 0.46 electrons, and the two across it 0.47 each on average. These counts move charge from anions to cations, so they compare only between sites with like neighbours, and to about 0.03 electron. In our tests an imbalance of under 0.2 electron followed the gradient poorly.", "At Li1, Li2, Li3, Li4, Rh, O1, O2 and O3, a coarser mesh of k-points may change the gradient by up to a quarter, or by 0.04 × 10²¹ V/m² where it is small.", "At Li1 the asymmetry comes out as 0.46, and 7Li's coupling and highest NQR line as 0.032 and 0.017 MHz. Only Vzz is given as a value, and it shows only that the gradient is near zero, since in a metal so small a one may be mostly the k-mesh's noise.", "At Li4 the asymmetry comes out as 0.09, and 7Li's coupling and highest NQR line as 0.017 and 0.008 MHz. Only Vzz is given as a value, and it shows only that the gradient is near zero, since in a metal so small a one may be mostly the k-mesh's noise.", "The remaining notes are on the crystal's structure and ground state.", "The magnetic order is undecided, since the lowest states are too close to rank with confidence.", "The ground state leaves out spin–orbit coupling, which is strong on Rh, and can change or remove the moments, and with them the order and any gap."]}, "run_times": {"this_property": ["r²SCAN single point with electric field gradients, 2 runs (12 atoms, spin-polarised): 64 s (864 k-points) and 2.0 min (2,028 k-points) on 16 vCPUs (Intel Xeon).", "r²SCAN single point (12 atoms, 10×10×10 k-mesh, spin-polarised): 29 s on 16 vCPUs (AMD EPYC).", "Together these used 57 vCPU-minutes."]}}